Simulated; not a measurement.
{"property": "hyperfine couplings of a paramagnetic defect, as ESR and ENDOR would see them", "host": "rutile TiO₂", "formula": "TiO2", "defect": "Mo on a site of Ti", "symbol": "Mo_Ti", "charge": 0, "spin_S": "1", "method": "Every coupling is calculated by DFT, and not measured, in the plane-wave PAW program VASP 6.6.1 (a patched build), with the tensors as in Szász, Hornos, Marsman and Gali (Phys. Rev. B 88, 075202). Each is under its method's name: the screened hybrid HSE06; DD-PBE0, an unscreened hybrid with a share of 1/ε∞ = 0.143 of exact exchange (with ε∞ from r²SCAN in our DFT code); the meta-GGA r²SCAN; or the GGA PBEsol. With less exact exchange a trapped carrier tends to spread further. The cell has 144 sites, on r²SCAN's lattice from our DFT code, with the Γ point alone, a cutoff of 400 eV and the PAW files Mo_sv_GW, O and Ti_sv. The starting structure and the spin came from an earlier search over sites, shapes and spins, in r²SCAN and HSE06 in our DFT code. HSE06 relaxed it at that spin, aiming at forces under 0.05 eV/Å. Each method was then made self-consistent at that one structure and spin, from HSE06's orbitals. The contact term includes VASP's perturbative term for the core's polarisation at Mo, O and Ti, which VASP finds with a GGA's potential in every method. No zero-field splitting is given, since this method can't give one for spins on heavier atoms or on separate anions. The calculation is scalar-relativistic, with no spin–orbit coupling, and so has no g shift and no orbital term. It has no vibrations either. Nuclear spins, moments and abundances are from EasySpin's table, after Stone (IAEA INDC(NDS)-0658 and 0650).", "lab_check": "For transition-metal guests' own nuclei, the method missed its check against 28 measured couplings: HSE06's median error in a coupling's size was 39%, with 8 within 30%. DD-PBE0's was 39%, r²SCAN's 51% and PBEsol's 48%. Even the 16 d³ and d⁵ ions of V to Fe, which have little orbital moment, were all too small in size in HSE06, by 30 to 57%. The 5 d⁷ and d⁸ ions of Co, Ni and Cu, whose orbital term is left out, were all too large, by 15 to 216%. For nuclei other than transition-metal guests' own, the method passed its check against 73 measured couplings of 45 centres: HSE06's median error in a coupling's size was 7%, with 65 within 30%. DD-PBE0's was 7%, r²SCAN's 10% and PBEsol's 19%. HSE06's median error in 16 measured quadrupole couplings' sizes was 8%, and 58 of 71 centres had the point group of their source's model. Signs weren't checked, and many of the measured values were read from abstracts or from others' tables. Another 8 measured centres have no finished calculation.", "known_error": "In tests in HSE06 on a few centres, the largest coupling of the atom with the most spin changed by up to 7% in a cell twice as large (5 centres, in SiC, AlN, Si₃N₄ and HfO₂), by up to 3% with a higher cutoff and finer grids (9 centres), and by under 1% when relaxed further (10). In the first two of those tests, weaker couplings changed by up to 11% and 6%. All of those were at the Γ point. For five more centres in smaller cells of InGaZnO₄, In₂O₃ and ZnO, three of them at a mean-value point, the higher cutoff and finer grids changed none by over 4%. In narrower gaps the spin reaches further, and the errors are larger: for Se⁺ in Si, in PBEsol, 512 sites on a mesh changed the nearest Si's coupling by about 20%, and a weaker one by over a factor of two. Each PAW file was tested on a few small radicals or free ions, against all-electron X2C in PySCF in the same functional, with the coupling's operator by our own code. Each isotope below has VASP's error in a for the worst test with s-like spin, and for the worst with pure p or d spin, whose a comes from polarisation alone, where there was such a test. Those errors are percentages of the all-electron HSE06 value, and a positive one lies on the side away from zero. With p or d spin, much of r²SCAN's and PBEsol's difference from HSE06 in a is this error in the core's treatment, so b and the atoms' spins compare the functionals more fairly. The field gradients weren't tested in that way. Quadrupole couplings of B, Zn, Ga, Ge and In may be somewhat off. Searching 47 defects again, with three times the random moves, found a state that was over 0.1 eV lower at 5 of their 154 stable charges (3%), all in oxides.", "definitions": "Couplings are for H = S·A·I, with the state's whole spin S, and include the sign of the isotope's magnetic moment. The isotropic part a is the contact term. The axial part b is half of the dipolar principal value of largest size, so an axial tensor has a + 2b along its axis and a − b across it. At g = 2, 28.0 MHz splits a line by 1 mT. Vzz is the electric field gradient's principal value of largest size, and η is |Vxx − Vyy|/|Vzz|. In the methods other than HSE06, b and Vzz are from the principal values whose axes lie nearest to HSE06's. An atom's spin is the net spin, in electrons, of all the space that is nearer to it than to any other atom, so a vacancy's is shared among its neighbours. The parts by angular momentum are those within its PAW sphere, which misses much of a diffuse orbital and can take in some of a neighbour's. Places are in Å from the defect's middle. They and the axes are in the Cartesian frame of the primitive cell below. A small v is a vacancy.", "notes": ["Spin lies in the d shell of Mo. Except in high-spin d⁵ and octahedral d³, the missing orbital term can change its couplings by up to a factor of three, or even their sign."], "structure_in_HSE06": {"in_words": "One Mo lies on a 6-fold site of Ti, with 6 O at 1.97 to 2.05 Å.", "atoms_as_element_x_y_z_spin": ["Mo 0.00 0.00 0.00 1.51", "O -0.90 -0.90 -1.51 0.03", "O 0.90 0.90 1.51 0.03", "O 1.41 -1.41 0.00 0.03", "O -1.41 1.41 0.00 0.03", "O 0.93 0.93 -1.57 0.07", "O -0.93 -0.93 1.57 0.07"]}, "spin_on_all_atoms_by_element": {"HSE06": {"Mo": 1.51, "O": 0.27, "Ti": 0.22}, "DD-PBE0": {"Mo": 1.42, "O": 0.27, "Ti": 0.31}, "r²SCAN": {"Mo": 1.39, "O": 0.24, "Ti": 0.37}, "PBEsol": {"Mo": 1.19, "O": 0.28, "Ti": 0.53}}, "isotopes": {"⁹⁵Mo": {"I": "5/2", "γ/2π_MHz/T": -2.788, "Q_barn": -0.022, "natural_abundance_percent": 15.92, "tests_on_radicals": {"with pure d spin": {"all_electron_a_in_HSE06_MHz": 182, "VASP's_error_percent": {"HSE06": -7, "r²SCAN": -14, "PBEsol": -7}}}}, "¹⁷O": {"I": "5/2", "γ/2π_MHz/T": -5.774, "Q_barn": -0.0256, "natural_abundance_percent": 0.038, "tests_on_radicals": {"with s-like spin": {"all_electron_a_in_HSE06_MHz": -275, "VASP's_error_percent": {"HSE06": 3, "r²SCAN": 15, "PBEsol": 6}}, "with pure p spin": {"all_electron_a_in_HSE06_MHz": -58.8, "VASP's_error_percent": {"HSE06": 5, "r²SCAN": 69, "PBEsol": 19}}, "VASP's_error_in_b_in_HSE06_percent": 2}}, "⁴⁷Ti": {"I": "5/2", "γ/2π_MHz/T": -2.404, "Q_barn": 0.302, "natural_abundance_percent": 7.44, "tests_on_radicals": {"with pure d spin": {"all_electron_a_in_HSE06_MHz": 54.8, "VASP's_error_percent": {"HSE06": 21, "r²SCAN": -7}}, "with s-like spin": {"all_electron_a_in_HSE06_MHz": -40.1, "VASP's_error_percent": {"HSE06": -18, "r²SCAN": 28, "PBEsol": -20}}, "VASP's_error_in_b_in_HSE06_percent": 6}}}, "about_the_shells": "No symmetry was imposed on the runs. The approximate point group has those of the crystal's operations that keep the nearby atoms within 0.07 Å (0.2 Å in a flexible network, if its bonds match), and the main spins and their couplings within 15%, in HSE06 or on a mesh if one was run. Spins and tensors are averaged over it, since the supercell and its k-point often have less symmetry than the defect. Where they split like nuclei by more than that, the group found is too low. A shell is the nuclei of one element that lie about as far from the defect's middle and whose principal values match within about 5% of the largest, by symmetry or by chance. Its values are their mean, and its place, neighbours and axis are those of one of them. Only the defect's own atoms, those with the most spin and the most strongly coupled are given, and none that lies nearly as close to the defect's image in the next cell. The values are for one frozen structure, whose spin can be gathered on fewer atoms than ESR finds. A real centre that hops or tunnels between like distortions shows their average, and one on another of the host's sites may differ.", "approximate_point_group": "C2h", "shells": [{"nucleus": "⁹⁵Mo", "count": 1, "role": "the defect's own and the one with the most spin in HSE06", "place_Å": "0.00 0.00 0.00", "neighbours": "6 O at 1.97 to 2.05 Å", "spin_on_each_atom": {"HSE06": 1.507, "DD-PBE0": 1.422, "r²SCAN": 1.39, "PBEsol": 1.189}, "spin_in_its_sphere_in_HSE06": {"s": 0.007, "p": -0.001, "d": 1.396, "f": 0.002}, "isotropic_a_MHz": {"HSE06": 78.4, "DD-PBE0": 68.8, "r²SCAN": 70.9, "PBEsol": 41.5}, "core's_part_of_a_in_HSE06_MHz": 16.9, "axial_b_MHz": {"HSE06": -15.8, "DD-PBE0": -14.9, "r²SCAN": -13.4, "PBEsol": -12.9}, "principal_values_in_HSE06_MHz": [95.1, 93.4, 46.8], "axis_of_b_in_HSE06": "-0.50 -0.50 0.70", "quadrupole_coupling_eQVzz/h_MHz": {"HSE06": 4.52, "DD-PBE0": 3.71, "r²SCAN": 3.42, "PBEsol": 1.88}, "η_in_HSE06": 0.11}, {"nucleus": "¹⁷O", "count": 2, "place_Å": "-0.90 -0.90 -1.51", "from_the_nearest_atom_with_the_most_spin_Å": 1.97, "neighbours": "2 Ti at 1.96 to 2.00 Å and 1 Mo at 1.97 Å", "spin_on_each_atom": {"HSE06": 0.033, "DD-PBE0": 0.033, "r²SCAN": 0.03, "PBEsol": 0.035}, "spin_in_its_sphere_in_HSE06": {"s": -0.001}, "isotropic_a_MHz": {"HSE06": 2.42, "DD-PBE0": 2.14, "r²SCAN": 0.35, "PBEsol": 2.09}, "core's_part_of_a_in_HSE06_MHz": 0.19, "axial_b_MHz": {"HSE06": -3.46, "DD-PBE0": -3.44, "r²SCAN": -3.3, "PBEsol": -3.28}, "principal_values_in_HSE06_MHz": [7.37, -4.5, 4.38], "axis_of_b_in_HSE06": "0.61 0.61 -0.50", "quadrupole_coupling_eQVzz/h_MHz": {"HSE06": -1.33, "DD-PBE0": -1.19, "r²SCAN": -1.09, "PBEsol": -0.95}, "η_in_HSE06": 0.59}, {"nucleus": "¹⁷O", "count": 2, "place_Å": "0.93 0.93 -1.57", "from_the_nearest_atom_with_the_most_spin_Å": 2.05, "neighbours": "2 Ti at 1.89 to 1.95 Å and 1 Mo at 2.05 Å", "spin_on_each_atom": {"HSE06": 0.068, "DD-PBE0": 0.067, "r²SCAN": 0.065, "PBEsol": 0.064}, "spin_in_its_sphere_in_HSE06": {"p": 0.021}, "isotropic_a_MHz": {"HSE06": 1.82, "DD-PBE0": 1.96, "r²SCAN": -1.36, "PBEsol": 2.36}, "core's_part_of_a_in_HSE06_MHz": 2.06, "axial_b_MHz": {"HSE06": 2.32, "DD-PBE0": 2.16, "r²SCAN": 1.75, "PBEsol": 1.95}, "principal_values_in_HSE06_MHz": [6.47, -0.56, -0.44], "axis_of_b_in_HSE06": "-0.32 -0.32 0.89", "quadrupole_coupling_eQVzz/h_MHz": {"HSE06": 2.16, "DD-PBE0": 1.88, "r²SCAN": 1.76, "PBEsol": 1.44}, "η_in_HSE06": 0.95}, {"nucleus": "¹⁷O", "count": 2, "place_Å": "-1.41 1.41 0.00", "from_the_nearest_atom_with_the_most_spin_Å": 1.99, "neighbours": "2 Ti at 1.96 to 1.97 Å and 1 Mo at 1.99 Å", "spin_on_each_atom": {"HSE06": 0.03, "DD-PBE0": 0.028, "r²SCAN": 0.025, "PBEsol": 0.027}, "spin_in_its_sphere_in_HSE06": {"s": -0.001, "p": -0.003}, "isotropic_a_MHz": {"HSE06": 3.1, "DD-PBE0": 2.78, "r²SCAN": 1.11, "PBEsol": 2.68}, "core's_part_of_a_in_HSE06_MHz": -0.04, "axial_b_MHz": {"HSE06": -1.88, "DD-PBE0": -1.69, "r²SCAN": -1.55, "PBEsol": -1.46}, "principal_values_in_HSE06_MHz": [6.11, 3.86, -0.66], "axis_of_b_in_HSE06": "-0.44 -0.44 0.78", "quadrupole_coupling_eQVzz/h_MHz": {"HSE06": 1.83, "DD-PBE0": 1.57, "r²SCAN": 1.44, "PBEsol": 1.18}, "η_in_HSE06": 0.87}, {"nucleus": "⁴⁷Ti", "count": 2, "place_Å": "-0.02 -0.03 2.97", "from_the_nearest_atom_with_the_most_spin_Å": 2.97, "neighbours": "6 O at 1.89 to 2.00 Å", "spin_on_each_atom": {"HSE06": 0.024, "DD-PBE0": 0.035, "r²SCAN": 0.039, "PBEsol": 0.059}, "spin_in_its_sphere_in_HSE06": {"s": 0.002, "d": 0.023}, "isotropic_a_MHz": {"HSE06": -2.94, "DD-PBE0": -2.86, "r²SCAN": -3.32, "PBEsol": -2.65}, "core's_part_of_a_in_HSE06_MHz": 0.68, "axial_b_MHz": {"HSE06": 0.03, "DD-PBE0": 0.06, "r²SCAN": 0.08, "PBEsol": 0.13}, "principal_values_in_HSE06_MHz": [-2.99, -2.95, -2.89], "quadrupole_coupling_eQVzz/h_MHz": {"HSE06": 17.5, "DD-PBE0": 17.0, "r²SCAN": 16.9, "PBEsol": 16.2}, "η_in_HSE06": 0.89}, {"nucleus": "⁴⁷Ti", "count": 2, "place_Å": "2.32 2.31 1.48", "from_the_nearest_atom_with_the_most_spin_Å": 3.59, "neighbours": "6 O at 1.93 to 2.00 Å", "spin_on_each_atom": {"HSE06": 0.017, "DD-PBE0": 0.021, "r²SCAN": 0.024, "PBEsol": 0.027}, "spin_in_its_sphere_in_HSE06": {"s": 0.001, "p": 0.001, "d": 0.017}, "isotropic_a_MHz": {"HSE06": -1.9, "DD-PBE0": -1.98, "r²SCAN": -2.31, "PBEsol": -2.13}, "core's_part_of_a_in_HSE06_MHz": 0.52, "axial_b_MHz": {"HSE06": -0.3, "DD-PBE0": -0.33, "r²SCAN": -0.33, "PBEsol": -0.35}, "principal_values_in_HSE06_MHz": [-2.51, -1.64, -1.56], "axis_of_b_in_HSE06": "0.70 0.70 0.16", "quadrupole_coupling_eQVzz/h_MHz": {"HSE06": -17.9, "DD-PBE0": -17.1, "r²SCAN": -17.0, "PBEsol": -15.5}, "η_in_HSE06": 0.27}, {"nucleus": "⁴⁷Ti", "count": 2, "place_Å": "2.31 2.31 -1.47", "from_the_nearest_atom_with_the_most_spin_Å": 3.58, "neighbours": "6 O at 1.93 to 1.98 Å", "spin_on_each_atom": {"HSE06": 0.024, "DD-PBE0": 0.032, "r²SCAN": 0.037, "PBEsol": 0.045}, "spin_in_its_sphere_in_HSE06": {"s": 0.001, "p": 0.001, "d": 0.024}, "isotropic_a_MHz": {"HSE06": -1.15, "DD-PBE0": -1.12, "r²SCAN": -1.56, "PBEsol": -1.15}, "core's_part_of_a_in_HSE06_MHz": 0.74, "axial_b_MHz": {"HSE06": -0.28, "DD-PBE0": -0.33, "r²SCAN": -0.34, "PBEsol": -0.39}, "principal_values_in_HSE06_MHz": [-1.71, -1.05, -0.68], "axis_of_b_in_HSE06": "0.70 0.70 -0.10", "quadrupole_coupling_eQVzz/h_MHz": {"HSE06": -13.7, "DD-PBE0": -12.8, "r²SCAN": -12.5, "PBEsol": -10.8}, "η_in_HSE06": 0.4}, {"nucleus": "¹⁷O", "count": 2, "place_Å": "3.70 3.70 1.48", "from_the_nearest_atom_with_the_most_spin_Å": 5.44, "neighbours": "3 Ti at 1.94 to 1.97 Å", "spin_on_each_atom": {"HSE06": 0.0, "DD-PBE0": 0.0, "r²SCAN": 0.0, "PBEsol": 0.0}, "spin_in_its_sphere_in_HSE06": {"p": -0.001}, "isotropic_a_MHz": {"HSE06": -0.99, "DD-PBE0": -1.11, "r²SCAN": -1.02, "PBEsol": -1.1}, "core's_part_of_a_in_HSE06_MHz": -0.1, "axial_b_MHz": {"HSE06": 0.04, "DD-PBE0": 0.04, "r²SCAN": 0.04, "PBEsol": 0.04}, "principal_values_in_HSE06_MHz": [-1.04, -1.01, -0.92], "quadrupole_coupling_eQVzz/h_MHz": {"HSE06": 1.66, "DD-PBE0": 1.41, "r²SCAN": 1.31, "PBEsol": 0.97}, "η_in_HSE06": 0.81}], "agreement_between_methods": {"about": "Each is against HSE06. The overlap is 1 − Σ|s − s′|/Σ(|s| + |s′|) over all atoms, and is 1 where their spins are the same. The counts and the mean are over the shells above that have a principal value of 5 MHz or more in HSE06, and the mean is of the changes' sizes, in the principal value whose axis lies nearest to that of HSE06's largest.", "DD-PBE0": {"overlap_of_the_atoms'_spins": 0.95, "shells_with_the_same_sign_of_a": "4 of 4", "same_strongest_shell": true, "mean_change_in_the_largest_principal_value_percent": 6}, "r²SCAN": {"overlap_of_the_atoms'_spins": 0.93, "shells_with_the_same_sign_of_a": "3 of 4", "same_strongest_shell": true, "mean_change_in_the_largest_principal_value_percent": 34}, "PBEsol": {"overlap_of_the_atoms'_spins": 0.83, "shells_with_the_same_sign_of_a": "4 of 4", "same_strongest_shell": true, "mean_change_in_the_largest_principal_value_percent": 17}}, "host_crystal": {"space_group": "P4_2/mnm", "primitive_cell_Å": ["0.0000 0.0000 2.9532", "4.5962 0.0000 0.0000", "0.0000 4.5962 0.0000"], "supercell_matrix": [[3, 0, 2], [-3, 2, 0], [-3, 0, 2]], "nearest_image_Å": 12.8}, "run_times": ["a rough start in PBEsol or PBEsol+U, an HSE06 relaxation, and the couplings in HSE06 and then in the three other methods, in VASP (144 atoms): 11,135 s on 16 vCPUs (AMD EPYC)."]}